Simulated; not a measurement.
{"step": "BHCl2* → BHCl* + Cl*", "face": "Mo(111)", "about": "Part of a network of reactions for the thermal atomic layer deposition of Mo on itself. The slab was cut from the crystal at rev-vdW-DF2's lattice (a = 3.149 Å), and is 9.7 Å thick, with its lowest 50% of atoms held. In rev-vdW-DF2 its surface energy is 8% above that of the lowest face that was tried, (110). In rev-vdW-DF2's tests of this slab with Cl, CO and an adatom, a finer k-mesh than the energies' moved an energy of adsorption by up to 0.03 eV (1.5%), a wider cell (where the site was the same) by 0.010 eV (0.6%), and more held layers by 0.06 eV (3.7%), where the percentages are of those energies' mean size.", "method": "Plane-wave PAW DFT in our DFT code. rev-vdW-DF2 made the structures and vibrations, from starts that learned potentials proposed, and r²SCAN+rVV10, optB88-vdW and RPBE are single points on those structures. optB88-vdW is close kin to rev-vdW-DF2, so their agreement shows little, and RPBE has no dispersion, so it binds large fragments too weakly. A star marks what is adsorbed. Each fragment is alone in its cell on a clean face, where a film that grows is crowded and rough. Energies are electronic, with no zero-point energy unless they say so. The slab is Mo84, with its lowest 42 atoms held, in a cell of 1.20 nm² by 25 Å, with a dipole correction. Its k-mesh is 2×2 shifted for structures and 3×3 shifted for energies, which are extrapolated from a Gaussian smearing of 0.2 eV. Each energy had a search for lower electronic states. rev-vdW-DF2's also tested for a magnet, and the other methods have spin only where it found one. Wavenumbers are with the slab held still, so by the reduced mass the stretch of a bond to one of its atoms is too low, by up to about half where that atom is much the lighter. Reactants and products are each at their lowest found, and apart, from runs that aren't among those timed here. Free molecules and solids were relaxed in rev-vdW-DF2 too, in cells and meshes of their own, and each method has one cutoff for them and the slab. Atoms count as bonded within 1.22 times the sum of their covalent radii plus 0.1 Å, and hollows of different stacking aren't told apart.", "search": "The learned potential PET-MAD began 18 scans and 40 guesses with the bonds half made, and refined the lowest, which it also tried at 24 other places. Another learned potential climbed from 32 copies of the lowest tops. DFT tried 3 of the lowest paths, and a lower one may exist. Moves between sites and conformers are taken to be faster than the step. One calculator jumped between all these structures, which is the likely cause of any warning on its trajectory's energy.", "known_errors": ["Against 15 barriers of small molecules on Ru, Rh, Ir and NiAl, derived from measurements (three are those of functionals that match molecular beams, one of them RPBE), the mean absolute error was 0.41 eV (46% of the mean size) in rev-vdW-DF2, 0.50 (55%) in r²SCAN+rVV10, 0.35 (39%) in optB88-vdW and 0.16 (18%) in RPBE. On average rev-vdW-DF2 put the 7 from the gas 0.56 eV (77%) too low, the 5 splittings on the surface 0.29 eV (31%) too low and the 3 recombinations 0.28 eV (22%) too high. In rev-vdW-DF2, 29 differences between them of over 0.2 eV (0.87 on average) were 58% off, and 86% had the right sign. So rev-vdW-DF2 missed our pass mark (0.2 eV and 25%, with differences under 50% off and 85% right in sign). RPBE met it. Trends between faces are barely tested. No measured case had a halogen, a precursor or a large ligand, or was on Mo or a silicide.", "A random 162 steps were searched again on PET-MAD alone, about three times as hard and from another seed. In rev-vdW-DF2 its top was over 0.1 eV lower (about 14% of a typical barrier) in 24, and that much higher in 11. Only 10 of the lower ones were converged saddles that lead to the products, and those were at most 0.5 eV lower.", "As a test of the program alone, VASP made r²SCAN+rVV10 single points on the same structures for 1099 steps of smaller fragments without spin. Its barriers differed from our DFT code's by a mean 0.004 eV (0.6% of their mean size), and by at most 0.03."], "outcome": "The top is a saddle that was converged on DFT's forces, with a negative curvature along its mode. DFT relaxations from its two sides gave the structures before and after it. Those could stop at 0.05 eV/Å, so either may be a shelf and no true minimum.", "top_above_the_reactants_eV": {"rev-vdW-DF2": 0.11, "r²SCAN+rVV10": 0.11, "optB88-vdW": 0.09, "RPBE": 0.08, "range": "0.03 eV, of values near zero (0.02 eV without RPBE)"}, "top_above_the_free_molecule_eV": {"rev-vdW-DF2": -2.4, "r²SCAN+rVV10": -2.67, "optB88-vdW": -2.41, "RPBE": -1.55, "range": "1.12 eV, 50% of their mean size (0.27 eV without RPBE)", "signs": "agree"}, "rates": {"about": "By transition-state theory, at kT/h over the highest in free energy of the top and the two sides, with no tunnelling, diffusion or count of equivalent paths. Where two fragments meet, a constant is per site, and is to be multiplied by both coverages. The adsorbate's atoms vibrate harmonically on a rigid slab, with imaginary modes and those under 50 cm⁻¹ raised to that, which understates the entropy of what is loosely bound.", "°C": [200, 300, 400], "forward": {"rev-vdW-DF2_zero_point_change_to_the_top_eV": -0.02, "rev-vdW-DF2_prefactor_over_the_top_at_300_°C_per_s": "7.5e+12", "log10_rate_constant_per_s": {"rev-vdW-DF2": [11.9, 12.1, 12.3], "r²SCAN+rVV10": [11.9, 12.1, 12.2], "optB88-vdW": [12.2, 12.3, 12.4], "RPBE": [12.2, 12.4, 12.5], "range": [0.3, 0.3, 0.3], "range_without_RPBE": [0.3, 0.2, 0.2]}}, "from_the_gas": {"about": "Of an ideal gas that is trapped at every collision, and then either leaves or takes this step, on 15 sites a nm².", "collisions_per_site_and_s_at_10_Pa": [8900.0, 8100.0, 7400.0], "log10_chance_per_collision": {"rev-vdW-DF2": [0.0, 0.0, 0.0], "r²SCAN+rVV10": [0.0, 0.0, 0.0], "optB88-vdW": [0.0, 0.0, 0.0], "RPBE": [0.0, 0.0, 0.0], "range": [0.0, 0.0, 0.0], "range_without_RPBE": [0.0, 0.0, 0.0]}}}, "in_rev-vdW-DF2": {"apart": {"BHCl2*": "Cl to 1 Mo (×2); B to 2 Mo; H to 1 Mo", "Cl*": "Cl to 3 Mo"}, "along_the_path": {"before": {"eV_against_the_top_on_the_structures_mesh": -0.11, "parting_Cl1–B2_Å": 1.96, "bonded": "Cl to 1 Mo (×2); B to 2 Mo; H to 1 Mo"}, "top": {"eV_against_the_top_on_the_structures_mesh": 0.0, "parting_Cl1–B2_Å": 2.42, "bonded": "Cl to 1 Mo (×2); B to 2 Mo; H to 1 Mo"}, "after": {"eV_against_the_top_on_the_structures_mesh": -1.56, "parting_Cl1–B2_Å": 4.83, "bonded": "Cl to 1 Mo; B to 4 Mo; H to 1 Mo; Cl to 3 Mo"}}, "at_the_top": {"bonds_to_the_slab_Å": {"Cl1–Mo(s)": [2.38], "B2–Mo(s)": [2.18, 2.52], "H3–Mo(s)": [2.08], "Cl4–Mo(s)": [2.58]}, "own_bonds_Å": {"B2–H3": 1.26, "B2–Cl4": 1.88}, "bader_charge_e": -1.01, "bader_charges_e": {"Cl1": -0.55, "B2": 0.77, "H3": -0.57, "Cl4": -0.66}, "work_function_eV": {"clean": 4.27, "with_it": 4.54}, "d_band_centre_of_the_bonded_atoms_when_clean_eV": -0.12, "largest_move_of_a_slab_atom_Å": 0.17, "wavenumbers_cm-1": "187i 42 70 88 183 201 270 426 590 720 1081 2073", "structure_Å": "Cl1 0.00 0.00 2.41; B2 -0.56 2.11 1.36; H3 -1.71 2.14 1.89; Cl4 0.55 3.22 2.41; Mo(s) 0.60 -0.45 0.15; Mo(s) -0.18 1.91 -0.78; Mo(s) -2.72 2.41 0.10; Mo(s) 1.47 3.89 0.09"}}, "notes": ["BHCl* has no energy, as it relaxed to BH* + Cl*.", "Past the top further bonds part, to give BH* + 2 Cl*, so the path doesn't end at the equation's products, and any backward rate follows only from detailed balance.", "No barrier was sought between the gas and its adsorbed state."], "run_times": ["a search for a fragment's poses with the learned potential PET-MAD (88 atoms): 621 s on 16 vCPUs (AMD EPYC).", "a search for a step's saddles with the learned potential PET-MAD (88 atoms): 1,851 s on 16 vCPUs (Intel Xeon).", "rev-vdW-DF2 search for a saddle and its ends in our DFT code, with the learned potential PET-MAD choosing the steps, 2 runs (88 atoms): 626 to 1,616 s each on 16 vCPUs (AMD EPYC).", "rev-vdW-DF2 relaxation of a slab in our DFT code (84 atoms): 71 s on 16 vCPUs (Intel Xeon).", "rev-vdW-DF2 single point on a slab in our DFT code, with a search for lower electronic states, 3 runs (84 to 88 atoms): 55 to 1,789 s each on 16 vCPUs (AMD EPYC, Intel Xeon).", "r²SCAN+rVV10 single point on a slab in our DFT code, with a search for lower electronic states, 2 runs (84 to 88 atoms): 183 to 234 s each on 16 vCPUs (AMD EPYC).", "optB88-vdW single point on a slab in our DFT code, with a search for lower electronic states, 2 runs (84 to 88 atoms): 81 to 130 s each on 16 vCPUs (AMD EPYC, Intel Xeon).", "RPBE single point on a slab in our DFT code, with a search for lower electronic states, 2 runs (84 to 88 atoms): 168 to 226 s each on 16 vCPUs (Intel Xeon).", "searches for saddles and their ends with a learned potential, and not DFT (88 atoms): 33 s on one shared H100.", "rev-vdW-DF2 force constants of an adsorbate by finite differences in our DFT code (88 atoms): 2,394 s on 16 vCPUs (Intel Xeon)."]}